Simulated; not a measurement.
{"formula": "KCl", "space_group": "Fm-3m", "property": "the optical frequencies, with the atoms that move in each", "method": {"name": "lattice dynamics at Γ, starting from the crystal as relaxed in r²SCANh", "program": "our DFT code", "run_in": "r²SCANh", "as_run": ["Our DFT code calculated the vibrations at Γ by perturbation theory in r²SCANh, for the relaxed crystal."], "in_general": "The harmonic frequencies at the zone centre of the primitive cell are calculated in the ground state's own method and magnetic order, for a metal or an insulator. They leave out the longitudinal shift, anharmonicity and the rest of the zone, so they can't show that a crystal is stable. Against 15 or more crystals' measurements, r²SCAN's and HSE06's highest frequency was typically 2 or 3% off, more if soft. Our DFT code gives the force constants, or VASP the forces on displaced atoms, from which our own scripts take them. The scripts impose the crystal's symmetry and the acoustic sum rule, and find the modes."}, "notes": ["Our DFT code calculated the vibrations at Γ by perturbation theory in r²SCANh, for the relaxed crystal."], "structure": {"cell": {"a": 6.291}, "sites": [["K", "4a", 0, 0, 0], ["Cl", "4b", 0.5, 0.5, 0.5]], "relaxed_in": "r²SCANh", "starting_structure": "a measured one from the Crystallography Open Database"}, "values": {"lowest_optical_vibration_at_Γ_in_cm⁻¹": 145, "highest_vibration_at_Γ_without_the_longitudinal_shift_in_cm⁻¹": 145}, "notes_on_the_results": {"notes": ["Optical vibrations at Γ in cm⁻¹: 145 (×3). Its kinetic energy is 52% Cl and 48% K. In a polar crystal these are the transverse frequencies.", "Each element's frequency in cm⁻¹, if one of its atoms moved in every primitive cell, all in step, with the other atoms held, as a root mean square over sites and directions: K 100 and Cl 105. The root mean square of all the frequencies at Γ, with the three acoustic ones as zero, is 102 cm⁻¹."]}, "run_times": {"this_calculation": ["Our DFT code, r²SCANh DFPT Γ-point phonons with their ground state (2 atoms, 5×5×5 k-mesh): 12 s on 16 vCPUs (Intel Xeon)."]}}